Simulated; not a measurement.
{"formula": "BaLa2MgO5", "space_group": "Immm", "property": "elastic stiffness", "method": {"name": "r²SCAN, from the stresses under strains of about 1% with the atoms relaxed, at 0 K", "program": "dft", "known_error": "In our tests of r²SCAN on semiconductors and insulators without moments, the bulk modulus was typically 6% from the measured one (167 crystals), and the shear modulus 4%, mostly too high (57)."}, "notes": ["The constants are the independent ones, in Voigt's notation, with x along a and y in the plane of a and b.", "The first three moduli are a polycrystal's, as Hill's means of Reuss's and Voigt's bounds, and they give the sound speeds and the Debye temperature. The hydrostatic bulk modulus is a single crystal's, in the limit of zero pressure. The minimum conductivity is Cahill's estimate of what vibrations alone would carry in the same solid fully disordered, at high temperature, and isn't the crystal's.", "An elastically stable crystal can still have unstable vibrations.", "The remaining notes are on the crystal's structure and ground state.", "The gap in r²SCAN is typically 20 to 30% too narrow, by our tests."], "values": {"bulk_modulus_GPa": 116, "shear_modulus_GPa": 56.2, "young_modulus_GPa": 145, "poisson_ratio": 0.29, "elastically_stable": true, "elastic_constants_GPa": {"C11": 218, "C12": 53.0, "C13": 89.2, "C22": 219, "C23": 59.1, "C33": 207, "C44": 39.4, "C55": 79.2, "C66": 33.7}, "density_g_per_cm3": 6.15, "hydrostatic_bulk_modulus_GPa": 116, "bulk_modulus_bounds_GPa": [116, 116], "shear_modulus_bounds_GPa": [52.3, 60.0], "universal_anisotropy_index": 0.73, "bulk_over_shear_modulus": 2.07, "young_moduli_along_x_y_z_GPa": [176, 198, 164], "linear_compressibilities_along_x_y_z_per_TPa": [2.68, 3.18, 2.76], "longitudinal_sound_speed_km_per_s": 5.57, "transverse_sound_speed_km_per_s": 3.02, "mean_sound_speed_km_per_s": 3.37, "debye_temperature_K": 402, "minimum_lattice_thermal_conductivity_W_per_m_K": 1.0}, "structure": {"cell": {"a": 3.89, "b": 6.054, "c": 11.904}, "sites": [["Ba", "2a", 0, 0, 0], ["La", "4j", 0.5, 0, 0.2959], ["Mg", "2c", 0.5, 0.5, 0], ["O", "2d", 0.5, 0, 0.5], ["O", "8l", 0, 0.241, 0.3584]], "relaxed_in": "r²SCAN", "starting_structure": "a calculated one, made by putting other elements into a structure from the Materials Project or the Crystallography Open Database and relaxing it with the learned potential PET-OMat"}, "ground_state": {"method": "r²SCAN", "program": "dft", "energy_above_hull_meV_per_atom": 20, "magnetic_order": "none"}, "run_times": {"this_property": ["r²SCAN relaxation in a fixed cell for the elastic constants, 6 runs (9 atoms, 128 k-points): from 9 s (1 step) to 31 s (5 steps) on 4 vCPUs (Intel Xeon), summing to 1.8 min.", "r²SCAN relaxation in a fixed cell for the elastic constants (9 atoms, 128 k-points, 4 steps): 6 s on 16 vCPUs (AMD EPYC).", "Together these used 8.6 vCPU-minutes."]}}